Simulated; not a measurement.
{"formula": "Cu2GaAlSe2S2", "space_group": "C2", "property": "quasiparticle band gap", "method": {"name": "G₀W₀ from r²SCAN with the DFT code's correction for the incomplete basis, without phonons or spin–orbit coupling, but for the values that name the coupling", "program": "The DFT code, with the basis correction from", "known_error": "In our tests on 40 compounds of Cu, G₀W₀ from r²SCAN with the basis correction and the self-energy's diagonal alone missed 26 measured band gaps by 0.3 eV on average (by 14% in the median) and by 0.8 at worst, and was too wide in 6 and too narrow in 20. It lay from 0.19 eV below to 0.78 eV above the 14 measured optical gaps, which excitons can lower, and differed from them by 7% in the median. Spin–orbit coupling was included in those tests."}, "notes": ["For the gap with spin–orbit coupling, each band edge is moved as the coupling moves it in r²SCAN."], "structure": {"cell": {"a": 7.705, "b": 10.788, "c": 5.462, "beta": 135.1}, "sites": [["Cu", "2a", 0, 0, 0], ["Cu", "2b", 0, 0.2795, 0.5], ["Ga", "2a", 0, 0.5131, 0], ["Al", "2b", 0, 0.7711, 0.5], ["Se", "4c", 0.2442, 0.1417, 0.9971], ["S", "4c", 0.249, 0.8897, 0.5072]], "relaxed_in": "r²SCAN", "starting_structure": "a calculated one from the Materials Project"}, "values": {"band_gap_eV": 2.23, "gap_type": "direct", "valence_top_at": "Γ", "conduction_bottom_at": "Γ", "least_direct_gap_eV": 2.23, "numerical_error_eV": 0.25, "quasiparticle_weight_at_valence_top": 0.72, "quasiparticle_weight_at_conduction_bottom": 0.79, "gap_between_the_same_states_in_r²SCAN_eV": 1.34, "gap_between_the_same_states_with_bare_exchange_eV": 10.4, "band_gap_with_spin_orbit_eV": 2.22, "least_direct_gap_with_spin_orbit_eV": 2.22}, "ground_state": {"method": "r²SCAN", "program": "dft", "energy_above_hull_meV_per_atom": 30, "band_gap_eV": 1.34, "magnetic_order": "none"}, "notes_on_the_results": {"notes": ["On 96 k-points, with the screening and the empty bands cut off at 100 eV, G₀W₀'s gap is an unconverged 1.82 eV between the final edge states. Extrapolating the mesh, from 36 and 96 points, changes that by +0.01 eV. The DFT code's own correction for the incomplete basis, taken from two further runs on that finer mesh, one without it and one with it and with the program's own choice of bands and screening cutoff, changes it by +0.40 eV. The numerical error is about ±0.25 eV, mostly from the basis. The basis's share of that error isn't measured for this crystal, but is taken as 40% of the correction, and at least 0.25 eV.", "The compact d levels of Cu converge very slowly with the basis in GW, so where they form a band edge, the gap rests on the DFT code's correction for that basis, and may be off by a few tenths of an eV.", "Spin–orbit coupling changes r²SCAN's gap by under 0.02 eV.", "As is usual, this G₀W₀ takes only the self-energy's diagonal, and linearises the quasiparticle equation. The weights Z are from the runs without the basis correction.", "The DFT code gives the quasiparticle levels and their correction for the basis, and our own scripts extrapolate them in k-points and interpolate them onto a denser mesh of k-points."]}, "run_times": {"this_property": ["G₀W₀@r²SCAN quasiparticle energies with their ground state (8 atoms, 36 k-points, 413 bands, 100 eV screening cutoff): 46 s on 4 vCPUs (AMD EPYC).", "G₀W₀@r²SCAN quasiparticle energies with their ground state (8 atoms, 96 k-points, 413 bands, 100 eV screening cutoff): 61 s on 16 vCPUs (AMD EPYC).", "r²SCAN single point with band energies (8 atoms, 75 k-points, bands at 36 k-points): 17 s on 4 vCPUs (AMD EPYC).", "G₀W₀@r²SCAN quasiparticle energies without the basis correction, with their ground state (8 atoms, 96 k-points, 413 bands, 100 eV screening cutoff): 4.0 min on 4 vCPUs (Intel Xeon).", "G₀W₀@r²SCAN quasiparticle energies with the basis correction, with their ground state (8 atoms, 96 k-points, 269 bands, 100 eV screening cutoff): 3.0 min on 4 vCPUs (Intel Xeon).", "r²SCAN+SOC single point with band energies (8 atoms, 75 k-points, with a search for the band edges over many further k-points): 19 s on 16 vCPUs (AMD EPYC).", "Together these used 54 vCPU-minutes."]}}